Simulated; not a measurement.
{"formula": "La2Ni15Au2", "space_group": "R-3m", "property": "Mössbauer parameters", "of": {"nucleus": "197Au"}, "method": {"name": "r²SCAN", "program": "dft", "known_error": "Those of linear gold(I) were 11 to 38% too small, and those of square-planar gold(III) up to 1.9 mm/s off, most of all where the measured one is near zero. These runs use the DFT code's usual PAW data, as the ground state did."}, "notes": ["The hyperfine field rests on the calculated magnetic order, leaves out its orbital and dipolar parts, which can be as large, and isn't given as a value. It has hardly been tested at this nucleus, and may be several times off.", "Spin–orbit coupling is left out, which can move the gradients at and beside Au. In our tests it moved some heavy elements' by next to nothing, and Bi's in Bi₂Se₃ by over half.", "The gradients are those of the magnetic state, whose order, uneven filling of the orbitals or slight distortion can give a site a gradient or an asymmetry that the structure's symmetry forbids.", "The line was fitted to shifts from −1.47 to +2.45 mm/s, so one outside that range may be further off.", "The remaining notes are on the crystal's structure and ground state.", "r²SCAN can give a metal moments that are too large, or that the real one lacks, and can choose the wrong order."], "values": {"sites": {"Au": {"isomer_shift_mm_per_s": null, "quadrupole_splitting_mm_per_s": 1.67, "Vzz_1e21_V_per_m2": 15.8, "asymmetry": 0, "Vzz_axis": "along c (towards a neighbouring Au)", "contact_hyperfine_field_T": null}}}, "structure": {"cell": {"a": 8.499, "c": 12.263}, "sites": [["La", "6c", 0, 0, 0.3488], ["Ni", "9d", 0.5, 0, 0.5], ["Ni", "18f", 0.2944, 0, 0], ["Ni", "18h", 0.168, 0.832, 0.1778], ["Au", "6c", 0, 0, 0.1075]], "relaxed_in": "r²SCAN", "starting_structure": "a guess, made by putting other elements into a known structure and scaling its cell"}, "ground_state": {"method": "r²SCAN", "program": "dft", "energy_above_hull_meV_per_atom": 103, "magnetic_order": "ferromagnetic"}, "notes_on_the_results": {"notes": ["The parameters are for atoms at rest. Velocities are for the γ ray of 77.3 keV. The splitting has the sign of eQVzz, for the ground level's tabulated quadrupole moment Q of +547 mb (Stone, IAEA, INDC(NDS)-0833, 2021).", "At Au the isomer shift comes out as +3.23 mm/s.", "At Au the calculation gives a contact hyperfine field of −16.1 T, counted as positive along the crystal's net spin moment.", "By Löwdin's projections in the DFT code, Au's d orbitals hold 9.64 electrons, and dxy + dx²−y² − (dxz + dyz)/2 − dz² is −0.01, with z along the axis of Vzz. These counts move charge from anions to cations, so they compare only between sites with like neighbours, and to about 0.03 electron. A positive imbalance makes Vzz more positive, but uneven p orbitals, which aren't counted, often outweigh it.", "The isomer shift is against a source in Pt, from the density at the nucleus by a straight line that is fitted to the measured shifts of 12 sites. It misses those by nearly a fifth of their range, so the shift isn't given as a value."]}, "run_times": {"this_property": ["r²SCAN single point with electric field gradients (19 atoms, 864 k-points, spin-polarised): 4.2 min on 16 vCPUs (Intel Xeon).", "r²SCAN single point with electric field gradients on a coarser k-mesh as a check (19 atoms, 400 k-points, spin-polarised): 3.4 min on 16 vCPUs (Intel Xeon).", "r²SCAN single point (19 atoms, 400 k-points, spin-polarised): 98 s on 16 vCPUs (Intel Xeon).", "Together these used 2.4 vCPU-hours."]}}